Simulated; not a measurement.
{"material": "amorphous SiO₂/largely crystalline HfO₂ with an oxide layer of 75% Be and 25% Sc", "family": "dipole layers between amorphous silica and largely crystalline hafnia", "design": {"dopant": "Sc", "codopant": "Be", "share": 75}, "added_cations_1e14_per_cm2": {"Be": 5.44, "Sc": 1.81}, "method": "Learned potentials made this structure. NEP89 quenched the two films, and PET-MAD relaxed them, and then, with every mass set to 25 u, melted the middle of the stack at 5000 K, held it at 3200 K for 4.5 ps, cooled it to 1400 K in 9 ps and then to 100 K, and relaxed it. r²SCAN at 500 eV (PAW, Γ point, dipole correction) then relaxed it for up to 12 steps, towards 0.12 eV/Å. Atoms tagged 0 stayed where the potentials put them, and those tagged 2 moved as one body. The undoped stacks' and crystalline oxides' values were calculated beforehand in the DFT code, with the same PAW files. A threshold shift is the vacuum step of a blank, which is the same stack with a layer of HfO₂, less this stack's.", "check_against_measurements": "This method missed its check: for six elements, differences between mean shifts were 0.32 V off, where 0.25 was allowed and predicting no change gives 0.44. That supports a large change's direction, and not its size. The other quantities are unchecked. No measured shift was compared for Be. Measured with Sc alone, in other stacks: −0.05 V for a whole film of its oxide, with fixed charge taken out (Adachi et al., ECS Transactions 11(4), 157, 2007).", "limits": "There is no silicon channel, gate metal or fixed charge, and the layer was put at the interface by hand. The potentials have no explicit long-range electrostatics. PET-MAD's energies favour large dipoles more than r²SCAN's do, so it probably exaggerates differences between layers. The slab's free faces can set its gap. The melt's height is fixed by an assumed volume for each oxide, which the added thickness mostly repeats.", "note": "This is one small glass. Its step scatters from glass to glass by 0.6 to 1.2 V, depending on the layer, so only the mean of many is a prediction. A state's shares are as the DFT code divides it among the atoms, and another division would give other shares.", "zero_of_the_shifts": "The blank only adds HfO₂ to HfO₂, which should shift nothing, yet its vacuum step lies 0.26 ± 0.05 V from that of the stack with no layer, for an unknown cause. So the zero of these shifts is unsure by about that much, and those from the blank were mostly more negative than the measured ones.", "threshold_shift_of_all_cells_V": {"mean": 0.051, "standard_error": 0.065, "cells": 128, "mean_from_the_stack_with_no_layer": 0.316}, "r2SCAN": {"vacuum_step_hafnia_less_silica_eV": -1.24, "slab_gap_eV": 4.358, "highest_filled_state_shares": {"O": 0.92, "Si": 0.01, "Hf": 0.01, "Sc": 0.01, "Be": 0.04}, "lowest_empty_state_shares": {"O": 0.39, "Si": 0.0, "Hf": 0.6, "Sc": 0.0, "Be": 0.0}, "threshold_shift_V": -0.253, "largest_force_left_eV_per_angstrom": 0.106, "dopants": {"Be": {"effective_coordination_number": 2.92, "oxygen_bond_angstrom": 1.548, "share_of_its_oxygens_on_Si": 0.07, "share_of_its_oxygens_on_Hf": 0.87}, "Sc": {"effective_coordination_number": 4.7, "oxygen_bond_angstrom": 2.055, "share_of_its_oxygens_on_Si": 0.1, "share_of_its_oxygens_on_Hf": 0.8}}, "Si_O_Si_bridges": 47, "oxygens_on_one_Si": 2, "O_O_bonds": 0}, "HSE06_on_that_structure": {"vacuum_step_hafnia_less_silica_eV": -1.34, "slab_gap_eV": 5.433}, "structure_from_the_learned_potentials": {"cell_angstrom": [10.5, 10.5, 28.0], "elements": "O Si Si O O Si Si O O Si O O Si O O O O O Si O O O O O O O O O Si O O Si O O O Si Si O O O Si O O O Si O O Si O O Si Si Si O Si O O O O Si O O Si Si Si O Si Si O O O O Hf Hf O Hf Hf O O O Hf Hf O O O O O O O O O O Hf O O O Hf Hf Hf O O O O O O Hf O Hf O O O O O O O O O Hf Hf Hf O O O Hf O O O Hf O O Hf Hf Hf O O Hf O O Hf O O Hf O Hf Sc O Be O Sc O O O O O Be Be O O Be Be Be", "tags": "10001011111010010011000010101010111011110000100001011100011010100010011012111211221212221212222112122111222112121122222121111112121121222211112211111111111111111", "positions_angstrom": [[10.187, 0.08, 10.04], [2.773, 7.508, 6.162], [5.548, 6.995, 6.967], [3.584, 1.217, 7.908], [2.582, 1.566, 10.31], [3.217, 6.475, 8.673], [10.452, 5.081, 10.682], [2.783, 2.774, 12.69], [4.372, 10.182, 10.039], [4.537, 9.875, 11.641], [8.304, 2.519, 9.269], [2.497, 7.604, 7.762], [2.373, 1.447, 11.931], [8.548, 8.969, 6.005], [0.393, 4.509, 6.741], [10.363, 9.035, 12.19], [6.854, 7.806, 7.479], [10.115, 5.268, 9.104], [3.914, 1.15, 9.477], [4.449, 8.305, 12.01], [9.142, 8.653, 8.575], [6.147, 5.694, 6.205], [2.276, 0.732, 5.775], [8.913, 0.657, 7.542], [1.482, 4.604, 11.017], [10.33, 0.14, 5.397], [0.799, 1.053, 12.219], [8.212, 4.478, 7.448], [10.163, 0.035, 11.675], [4.796, 1.503, 5.625], [9.315, 4.04, 11.208], [2.027, 4.667, 6.695], [2.936, 6.611, 10.242], [8.662, 0.281, 12.309], [5.146, 2.153, 9.861], [0.05, 9.358, 8.995], [5.386, 3.748, 9.654], [3.346, 0.19, 12.402], [6.002, 10.456, 12.126], [1.923, 7.721, 12.488], [6.69, 4.342, 6.906], [7.545, 0.778, 5.281], [4.416, 7.71, 6.01], [2.776, 3.269, 6.285], [7.296, 0.665, 11.475], [5.593, 3.934, 8.048], [2.401, 5.958, 5.727], [9.656, 5.201, 7.557], [9.346, 6.672, 6.946], [7.336, 2.272, 11.691], [8.824, 0.057, 6.01], [2.982, 5.241, 11.148], [0.68, 7.855, 11.478], [0.92, 8.346, 9.934], [1.202, 10.078, 6.102], [2.55, 5.073, 8.183], [4.798, 6.534, 8.327], [10.298, 6.502, 11.439], [4.117, 4.386, 10.4], [6.364, 1.635, 6.038], [6.741, 4.338, 10.336], [6.475, 1.238, 7.62], [7.977, 3.335, 10.645], [3.366, 1.736, 6.392], [7.773, 1.135, 8.604], [0.888, 9.844, 7.693], [3.441, 7.431, 12.974], [8.456, 7.984, 7.27], [6.737, 3.186, 5.793], [3.515, 5.766, 12.628], [7.401, 0.225, 9.905], [1.851, 8.677, 5.509], [4.721, 3.064, 18.607], [4.568, 2.153, 22.293], [2.408, 9.888, 15.673], [8.18, 2.989, 18.675], [0.946, 8.555, 18.513], [2.817, 1.005, 22.717], [8.05, 6.776, 17.111], [9.784, 9.831, 18.966], [2.814, 10.07, 21.19], [6.32, 10.069, 21.188], [2.504, 5.187, 15.417], [4.567, 3.406, 20.711], [4.723, 4.343, 17.081], [6.32, 8.696, 22.658], [9.818, 8.695, 22.669], [8.078, 8.658, 20.706], [2.553, 7.325, 18.258], [2.815, 6.257, 22.718], [6.822, 0.698, 15.15], [4.568, 0.681, 20.902], [9.815, 4.815, 21.194], [8.067, 5.934, 20.898], [6.318, 1.004, 22.716], [2.787, 9.798, 18.865], [8.071, 8.25, 18.552], [4.567, 7.404, 22.29], [3.167, 5.636, 17.226], [1.059, 8.658, 20.706], [8.07, 3.408, 20.709], [6.446, 1.939, 18.848], [6.332, 7.264, 18.921], [4.814, 1.6, 17.046], [1.066, 0.685, 20.901], [2.814, 4.817, 21.196], [4.566, 5.931, 20.903], [1.09, 2.92, 18.731], [6.336, 4.464, 19.122], [6.319, 3.446, 22.664], [8.471, 1.292, 17.332], [8.069, 0.684, 20.898], [0.857, 1.107, 17.438], [9.814, 4.506, 19.123], [1.066, 3.406, 20.714], [2.813, 8.697, 22.658], [6.317, 6.256, 22.717], [8.069, 2.151, 22.292], [6.317, 4.818, 21.193], [9.599, 5.515, 17.374], [4.568, 8.656, 20.706], [9.038, 8.332, 14.61], [0.49, 3.796, 17.003], [6.504, 0.494, 17.376], [10.377, 0.447, 15.026], [9.872, 1.972, 19.233], [9.969, 7.195, 18.654], [8.069, 7.404, 22.289], [8.055, 4.234, 17.097], [9.813, 3.444, 22.668], [8.565, 10.063, 15.182], [3.042, 0.642, 17.187], [1.064, 7.405, 22.291], [2.729, 4.551, 18.928], [9.814, 6.252, 22.718], [9.817, 10.066, 21.192], [9.817, 1.0, 22.719], [1.065, 5.932, 20.902], [4.579, 8.34, 18.506], [5.239, 3.0, 14.361], [2.93, 2.027, 18.741], [0.622, 2.339, 15.547], [2.817, 3.446, 22.669], [1.066, 2.151, 22.296], [3.426, 3.567, 14.351], [2.55, 2.152, 15.643], [6.008, 1.855, 14.687], [7.776, 9.384, 16.889], [6.379, 5.683, 17.532], [0.056, 6.215, 15.707], [0.275, 8.742, 16.517], [6.243, 9.766, 18.981], [0.551, 3.831, 14.345], [4.573, 9.532, 16.81], [0.892, 9.88, 15.665], [3.645, 8.945, 15.529], [3.73, 7.852, 14.482], [4.73, 6.864, 17.084], [10.072, 7.68, 15.512], [9.827, 0.777, 18.197], [0.977, 5.122, 15.05]]}, "structure_after_r2SCAN": {"cell_angstrom": [10.5, 10.5, 28.0], "elements": "O Si Si O O Si Si O O Si O O Si O O O O O Si O O O O O O O O O Si O O Si O O O Si Si O O O Si O O O Si O O Si O O Si Si Si O Si O O O O Si O O Si Si Si O Si Si O O O O Hf Hf O Hf Hf O O O Hf Hf O O O O O O O O O O Hf O O O Hf Hf Hf O O O O O O Hf O Hf O O O O O O O O O Hf Hf Hf O O O Hf O O O Hf O O Hf Hf Hf O O Hf O O Hf O O Hf O Hf Sc O Be O Sc O O O O O Be Be O O Be Be Be", "tags": "10001011111010010011000010101010111011110000100001011100011010100010011012111211221212221212222112122111222112121122222121111112121121222211112211111111111111111", "positions_angstrom": [[10.187, 0.061, 10.056], [2.773, 7.508, 6.162], [5.548, 6.995, 6.967], [3.584, 1.217, 7.908], [2.556, 1.553, 10.306], [3.217, 6.475, 8.673], [10.423, 5.063, 10.68], [2.734, 2.749, 12.692], [4.317, 10.147, 10.0], [4.486, 9.841, 11.598], [8.29, 2.51, 9.277], [2.497, 7.604, 7.762], [2.335, 1.428, 11.925], [8.548, 8.969, 6.005], [0.393, 4.509, 6.741], [10.42, 9.007, 12.212], [6.854, 7.806, 7.479], [10.115, 5.268, 9.104], [3.888, 1.135, 9.475], [4.438, 8.27, 11.939], [9.142, 8.653, 8.575], [6.147, 5.694, 6.205], [2.276, 0.732, 5.775], [8.913, 0.657, 7.542], [1.445, 4.574, 11.013], [10.33, 0.14, 5.397], [0.756, 1.039, 12.236], [8.212, 4.478, 7.448], [10.145, -0.01, 11.691], [4.796, 1.503, 5.625], [9.281, 4.034, 11.204], [2.027, 4.667, 6.695], [2.916, 6.566, 10.23], [8.604, 0.142, 12.261], [5.146, 2.104, 9.857], [0.05, 9.358, 8.995], [5.368, 3.702, 9.643], [3.296, 0.146, 12.372], [5.942, 10.459, 12.07], [1.926, 7.618, 12.422], [6.69, 4.342, 6.906], [7.545, 0.778, 5.281], [4.416, 7.71, 6.01], [2.776, 3.269, 6.285], [7.272, 0.609, 11.429], [5.593, 3.934, 8.048], [2.401, 5.958, 5.727], [9.656, 5.201, 7.557], [9.346, 6.672, 6.946], [7.363, 2.205, 11.694], [8.824, 0.057, 6.01], [2.961, 5.169, 11.106], [0.676, 7.817, 11.451], [0.914, 8.328, 9.916], [1.202, 10.078, 6.102], [2.55, 5.073, 8.183], [4.798, 6.534, 8.327], [10.258, 6.488, 11.424], [4.057, 4.309, 10.318], [6.364, 1.635, 6.038], [6.7, 4.288, 10.369], [6.475, 1.238, 7.62], [7.956, 3.309, 10.662], [3.366, 1.736, 6.392], [7.773, 1.135, 8.604], [0.888, 9.844, 7.693], [3.454, 7.319, 12.856], [8.456, 7.984, 7.27], [6.737, 3.186, 5.793], [3.58, 5.696, 12.525], [7.386, 0.187, 9.865], [1.851, 8.677, 5.509], [4.323, 2.756, 18.28], [4.157, 1.819, 21.981], [2.045, 9.527, 15.452], [7.794, 2.636, 18.362], [0.532, 8.255, 18.203], [2.406, 0.671, 22.406], [7.663, 6.429, 16.814], [9.379, 9.512, 18.669], [2.404, 9.737, 20.878], [5.91, 9.735, 20.876], [2.125, 4.881, 15.101], [4.157, 3.072, 20.4], [4.233, 3.979, 16.657], [5.909, 8.362, 22.346], [9.407, 8.361, 22.358], [7.668, 8.324, 20.395], [2.106, 7.02, 17.935], [2.405, 5.923, 22.407], [6.525, 0.288, 14.878], [4.157, 0.348, 20.591], [9.404, 4.481, 20.882], [7.656, 5.6, 20.587], [5.908, 0.67, 22.404], [2.374, 9.476, 18.598], [7.682, 7.898, 18.264], [4.156, 7.07, 21.978], [2.702, 5.333, 16.935], [0.649, 8.324, 20.395], [7.659, 3.074, 20.398], [6.05, 1.622, 18.533], [5.945, 6.926, 18.619], [4.418, 1.284, 16.764], [0.656, 0.351, 20.589], [2.404, 4.483, 20.885], [4.156, 5.597, 20.592], [0.684, 2.585, 18.429], [5.878, 4.154, 18.781], [5.908, 3.112, 22.353], [8.1, 0.936, 17.044], [7.659, 0.351, 20.586], [0.475, 0.791, 17.156], [9.413, 4.173, 18.805], [0.656, 3.072, 20.402], [2.403, 8.363, 22.346], [5.907, 5.922, 22.405], [7.659, 1.818, 21.98], [5.907, 4.484, 20.882], [9.212, 5.173, 17.053], [4.158, 8.322, 20.395], [8.633, 7.989, 14.272], [0.152, 3.494, 16.701], [6.11, 0.154, 17.076], [10.062, 0.154, 14.73], [9.478, 1.637, 18.95], [9.597, 6.867, 18.327], [7.658, 7.07, 21.978], [7.667, 3.887, 16.794], [9.402, 3.11, 22.356], [8.276, 9.698, 14.974], [2.651, 0.339, 16.942], [0.653, 7.071, 21.979], [2.345, 4.234, 18.63], [9.404, 5.918, 22.407], [9.407, 9.732, 20.88], [9.407, 0.667, 22.407], [0.654, 5.598, 20.591], [4.202, 8.006, 18.248], [5.23, 2.725, 14.166], [2.54, 1.716, 18.472], [0.292, 2.05, 15.2], [2.407, 3.112, 22.357], [0.656, 1.817, 21.984], [3.43, 3.278, 14.465], [2.219, 1.845, 15.397], [5.889, 1.482, 14.291], [7.366, 9.019, 16.632], [5.978, 5.365, 17.186], [-0.299, 5.917, 15.412], [-0.208, 8.485, 16.18], [5.847, 9.438, 18.702], [0.056, 3.546, 14.062], [4.231, 9.251, 16.607], [0.536, 9.575, 15.361], [3.372, 8.714, 15.354], [3.719, 7.652, 14.375], [4.298, 6.51, 16.86], [9.674, 7.354, 15.182], [9.44, 0.455, 17.908], [0.599, 4.813, 14.719]]}, "run_times": ["melt and quench of 2 cells with the learned potential PET-MAD, 64 runs (161 atoms): 1,920 to 4,810 s each on 4 vCPUs (AMD EPYC, Intel Xeon).", "r²SCAN relaxation, 128 runs (161 atoms): 111 to 1,269 s each on 16 vCPUs (AMD EPYC, Intel Xeon).", "HSE06 single point, 4 runs (161 atoms): 605 to 812 s each on 16 vCPUs (AMD EPYC, Intel Xeon)."]}